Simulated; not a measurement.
{"formula": "AgBiSe2", "space_group": "R-3m", "property": "elastic stiffness", "method": {"name": "r²SCAN, from the stresses under strains of about 1% with the atoms relaxed, at 0 K", "program": "dft", "known_error": "In our tests of r²SCAN on semiconductors and insulators without moments, the bulk modulus was typically 6% from the measured one (167 crystals), and the shear modulus 4%, mostly too high (57)."}, "notes": ["The constants are the independent ones, in Voigt's notation, with x along a and y in the plane of a and b.", "The first three moduli are a polycrystal's, as Hill's means of Reuss's and Voigt's bounds, and they give the sound speeds and the Debye temperature. The hydrostatic bulk modulus is a single crystal's, in the limit of zero pressure. The minimum conductivity is Cahill's estimate of what vibrations alone would carry in the same solid fully disordered, at high temperature, and isn't the crystal's.", "An elastically stable crystal can still have unstable vibrations.", "The values leave out spin–orbit coupling.", "The remaining notes are on the crystal's structure and ground state.", "A measured crystal that otherwise matches it is reported with a distortion to a lower symmetry, which the calculated one lacks.", "r²SCAN puts Cu's and Ag's filled d levels too high, so such a compound's gap is typically 0.6 to 1.1 eV too narrow, and can close.", "With spin–orbit coupling a gap in r²SCAN is usually too narrow, so it needn't be nearer the real one than the gap without."], "caution": "The crystal's structure or ground state is in some doubt; see the notes after the results.", "structure": {"cell": {"a": 4.171, "c": 19.801}, "sites": [["Ag", "3a", 0, 0, 0], ["Bi", "3b", 0, 0, 0.5], ["Se", "6c", 0, 0, 0.2538]], "relaxed_in": "r²SCAN", "starting_structure": "a measured one from the Crystallography Open Database"}, "values": {"bulk_modulus_GPa": 61.2, "shear_modulus_GPa": 20.0, "young_modulus_GPa": 54.1, "poisson_ratio": 0.35, "elastically_stable": true, "elastic_constants_GPa": {"C11": 97.9, "C12": 47.4, "C13": 47.3, "C33": 75.8, "C44": 17.2, "C14": 3.1}, "density_g_per_cm3": 7.93, "hydrostatic_bulk_modulus_GPa": 60.8, "bulk_modulus_bounds_GPa": [60.8, 61.7], "shear_modulus_bounds_GPa": [19.5, 20.6], "universal_anisotropy_index": 0.31, "bulk_over_shear_modulus": 3.06, "young_moduli_along_x_y_z_GPa": [62.8, 62.8, 45.0], "linear_compressibilities_along_x_y_z_per_TPa": [4.36, 4.36, 7.75], "longitudinal_sound_speed_km_per_s": 3.33, "transverse_sound_speed_km_per_s": 1.59, "mean_sound_speed_km_per_s": 1.79, "debye_temperature_K": 182, "minimum_lattice_thermal_conductivity_W_per_m_K": 0.43}, "measured": ["Measured on AgBiSe2 (P-3m1): density 7.95 g/cm³ (300 K, X-ray density).", "Measured on AgBiSe2 (room-temperature phase, hexagonal, P-3m1): density 7.94 g/cm³ (298 K, X-ray).", "Measured on AgBiSe2 (alloy, Fm-3m): longitudinal speed of sound 2.889 km/s (ultrasonic measurement).", "Measured on AgBiSe2 (alloy, Fm-3m): mean speed of sound 1.636 km/s (Debye average of measured ultrasonic speeds).", "Measured on AgBiSe2 (alloy, Fm-3m): transverse speed of sound 1.459 km/s (ultrasonic measurement)."], "ground_state": {"method": "r²SCAN", "program": "dft", "energy_above_hull_meV_per_atom": 0, "magnetic_order": "none"}, "notes_on_the_results": {"notes": ["The remaining notes are on the crystal's structure and ground state.", "The crystal's relaxation began in space group P-3m1 with 12 atoms in the primitive cell, and ended within 0.03 Å of the higher symmetry of space group R-3m.", "Learned potentials relaxed some other structures of this formula and put them higher, and DFT didn't calculate them, so one may still be lower."]}, "run_times": {"this_property": ["r²SCAN relaxation in a fixed cell for the elastic constants, 4 runs (4 atoms, 18×18×18 k-mesh): from 1.8 min (3 steps) to 2.5 min (4 steps) on 16 vCPUs (AMD EPYC), summing to 8.3 min."]}}